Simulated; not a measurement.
{"formula": "BaCo2Ge2", "space_group": "I4/mmm", "property": "relaxed structure and formation energy", "method": {"name": "r²SCAN", "program": "dft", "known_error": "On magnetic metals in our tests, it missed measured formation enthalpies by 0.08 eV per atom and volumes by 2% on average."}, "notes": ["A learned potential took the relaxation's first steps, and DFT finished it. No distortion of lower symmetry was looked for, except any that an order of spins or orbitals brings, so the crystal may be unstable against one.", "The hull is built from a list of measured and predicted phases of these elements, in the same method. Most of those were relaxed by a learned potential and then loosely by DFT, which in a few left the potential's cell as it was.", "In our tests the cohesive energies of 22 transition metals missed by 0.4 eV per atom on average, and a compound carries its elements' errors in proportion.", "The states at the Fermi level are averaged over about 0.1 eV.", "The formation energy is relative to bcc Ba, ferromagnetic fcc Co (lower in r²SCAN than its usual form) and diamond Ge.", "Our list of phases has no other structure of this formula, so none was compared.", "r²SCAN puts the magnetic metals Cr, Fe and Co too low in energy beside many of their compounds, so one that has been made can seem unstable, most of all where that element is among its competing phases. In our tests, the formation energies of CoSb, Co₂P, Zr₂Co, HfCo₂, FeGe, FeSi and Cr₃Si lay about 0.1 to 0.2 eV per atom above measured ones, but those of Pt's alloys with Cr or Fe (CrPt₃, FePt, FePt₃ and Fe₃Pt) lay about as far below.", "r²SCAN can give a metal moments that are too large, or that the real one lacks, and can choose the wrong order."], "caution": "Some of these results are doubtful; see the notes after them.", "values": {"formation_energy_eV_per_atom": -0.326, "energy_above_hull_meV_per_atom": 53, "cohesive_energy_eV_per_atom": 4.18, "band_gap_eV": 0.0, "states_at_fermi_level_per_eV_per_atom": 0.29, "unenhanced_sommerfeld_coefficient_mJ_per_K2_per_mol_of_atoms": 0.69, "density_g_per_cm3": 6.59, "volume_Å3_per_atom": 20.18, "magnetic_order": "antiferromagnetic", "kind_of_order_is_decided_in_this_method": true, "net_moment_μB_per_formula_unit": 0.0, "dimensions_of_bonding": 3, "is_polar": false, "nearest_neighbours_Å": {"Co–Ge": 2.34, "Ba–Ge": 3.45}, "neighbours": {"Ba": "8 Ge at 3.45 Å, 8 Co at 3.63 Å and 4 Ba at 4.11 Å [2 more Ge at 4.12 Å]", "Co": "4 Ge at 2.34 Å, 4 Co at 2.90 Å and 4 Ba at 3.63 Å", "Ge": "4 Co at 2.34 Å and 4 Ba at 3.45 Å [1 more Ba at 4.12 Å]"}, "shortest_distances_of_other_pairs_Å": {"Ge–Ge": 3.67}, "lowest_mixture_of_other_formulas": [{"formula": "BaGe2", "space_group": "Pnma", "share_of_atoms": 0.6, "formation_energy_eV_per_atom": -0.631, "structure_is_from": "the Materials Project"}, {"formula": "Co", "share_of_atoms": 0.4}], "energy_above_that_mixture_meV_per_atom": 53}, "structure": {"cell": {"a": 4.106, "c": 11.968}, "sites": [["Ba", "2a", 0, 0, 0], ["Co", "4d", 0, 0.5, 0.25], ["Ge", "4e", 0, 0, 0.3439]], "relaxed_in": "r²SCAN", "before_relaxation": {"source": "a calculated one from the Materials Project", "space_group": "I4/mmm", "cell": {"a": 3.989, "c": 12.399}, "sites": [["Ba", "2a", 0, 0, 0], ["Co", "4d", 0, 0.5, 0.25], ["Ge", "4e", 0, 0, 0.3427]]}}, "notes_on_the_results": {"notes": ["In its magnetic order, a distortion strains the crystal by up to 0.6%, which is averaged out in the structure that is given.", "Its electrons could fill whole bands, but these overlap the next by at least 0.71 eV."]}, "run_times": {"relaxation_and_ground_state": ["r²SCAN single point, 15 runs: from 4 s (5 atoms, 512 k-points, light settings) to 69 s (10 atoms, 256 k-points, spin-polarised, light settings) on 4 vCPUs, summing to 7.0 min.", "r²SCAN single point, 7 runs (10 atoms): from 7 s (256 k-points, spin-polarised, light settings) to 5.9 min (512 k-points, spin-polarised) on 16 vCPUs, summing to 7.7 min.", "r²SCAN relaxation (5 atoms, 400 k-points, 4 steps): 38 s on 4 vCPUs (Intel Xeon).", "r²SCAN relaxation, 4 runs (10 atoms, 200 k-points, spin-polarised): from 62 s to 1.9 min (both of those: 7 steps) on 16 vCPUs, summing to 5.9 min.", "r²SCAN single point with band energies (10 atoms, 512 k-points, bands at 207 k-points, spin-polarised): 6.3 min on 16 vCPUs (Intel Xeon).", "Together these used 5.8 vCPU-hours."]}}